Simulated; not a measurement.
{"formula": "Ge", "space_group": "P6_3/mmc", "property": "point defect", "of": {"defect": "Si on Ge's site", "site": ["Ge", "4e", 0, 0, 0.0932]}, "method": {"name": "DD-RSH-CAM supercell at one k-point, with the atoms held where r²SCAN left them after a search in PBEsol, and corrected for its size", "program": "VASP 6.6.1, with our DFT code for the band gap and the permittivities, and pydefect 0.10.1 for the correction", "known_error": "This sort of defect wasn't checked systematically, but donors' levels deeper than 0.1 eV were 0.4 eV from measured ones on average, and anion vacancies' 0.2 eV."}, "notes": ["Those differ slightly, which adds to the error of any difference between the runs, and can by itself fail a check.", "Only the nearest neighbours are listed, so longer bonds may be left out."], "caution": "Some of these results are doubtful; see the notes after them.", "values": {"host_band_gap_eV": 0.51, "stable_charges": [0], "transition_levels": []}, "structure": {"cell": {"a": 4.004, "c": 13.144}, "sites": [["Ge", "4e", 0, 0, 0.0932], ["Ge", "4f", "1/3", "2/3", 0.1559]], "relaxed_in": "r²SCAN", "starting_structure": "a calculated one from the Materials Project"}, "ground_state": {"method": "r²SCAN", "program": "our DFT code", "energy_above_hull_meV_per_atom": 8, "magnetic_order": "none"}, "notes_on_the_results": {"notes": ["Charges from +2 to −2 were calculated, in a supercell of 56 atoms whose images lie 10.6 Å apart. There, at one mean-value k-point, away from Γ, VASP relaxed 14 defect structures with PBEsol, and then, with r²SCAN, the best at each charge that the defect held. A relaxation stops, often at its first step in the second functional, once it is predicted to gain under 4 meV more in the first or 8 meV in the second, and that gain is counted. One that runs out of steps may have up to 50 meV left. The size correction (after Kumagai and Oba) uses a static permittivity of 14.6 to 15.7 by axis, from our DFT code's perturbation theory with r²SCAN. That functional gives this crystal a direct gap of only 0.27 eV, so the permittivity is a rough one, from a coarse k-mesh that avoids the points of high symmetry. Of two sites it is on the one that is lowest at a charge of 0, by 0.02 eV in PBEsol. Its other charges were started only there, and on another site its levels may differ.", "VASP then ran DD-RSH-CAM on one of the defect's structures and on the perfect cell, with the atoms held. Those are the states that were stable in r²SCAN or might become so, and the hybrid hasn't tested any other charge. The valence-band top is the perfect cell's highest level, moved by r²SCAN's step from its k-point to the true top, and the gap of 0.5 eV is DD-RSH-CAM's by our DFT code. DD-RSH-CAM's share of exact exchange falls from 100% at short range to 6% at long range, which is the inverse of the crystal's electronic permittivity, and is half way between at 0.4 Å.", "The defect is neutral at every Fermi level, with no level found in the gap. No positive state was found to be stable in the gap. No negative state was found to be stable in the gap.", "Counting from the valence-band top, the study from r²SCAN's energies, in HSE06's gap of 0.6 eV, has no level in the gap.", "At a charge of 0, it has 4 Ge at 2.41 Å, where Ge had 4 Ge at 2.45 Å.", "The remaining notes are on the crystal's structure and ground state.", "Another structure of this formula, a measured one (COD 9011999) in space group Fd-3m, lies 7 meV per atom below the crystal.", "In r²SCAN, a gap as narrow as this crystal's is often half the real one, or less."]}, "run_times": {"this_property": ["Our DFT code, r²SCAN DFPT permittivity and Born charges with their ground state (8 atoms, 243 k-points, 1,296-point k-mesh for the density and further k-points of its own for the field's response): 1.7 min on 16 vCPUs (AMD EPYC).", "Our DFT code, RPA@r²SCAN dielectric matrix at one q-point with its ground state (8 atoms, 4 k-points, 761 empty bands, 150 eV screening cutoff): 12 s on 16 vCPUs (AMD EPYC).", "Our DFT code, DD-RSH-CAM single point (8 atoms, 98 k-points): 32 s on 16 vCPUs (AMD EPYC).", "Our DFT code, DD-RSH-CAM's screened stand-in single point with band energies, 2 runs (8 atoms, 98 k-points): 44 s (bands at 1 k-point) and 75 s (bands at 3 k-points) on 16 vCPUs (AMD EPYC).", "Our DFT code, r²SCAN single point (8 atoms, 72 k-points): 5 s on 4 vCPUs (AMD EPYC).", "Our DFT code, HSE06 single point with band energies, 2 runs (8 atoms, 98 k-points): 35 s (bands at 1 k-point) and 49 s (bands at 3 k-points) on 16 vCPUs (AMD EPYC).", "Our DFT code, r²SCAN single point with band energies (8 atoms, 147 k-points, bands at 4 k-points): 6 s on 4 vCPUs (AMD EPYC).", "Our DFT code, r²SCAN DFPT permittivity and Born charges with their ground state (8 atoms, 72 k-points): 4.7 min on 4 vCPUs (AMD EPYC).", "Our DFT code, r²SCAN DFPT Γ-point phonons with their ground state (8 atoms, 72 k-points): 3.4 min on 16 vCPUs (AMD EPYC).", "pydefect, finite-size charge corrections, 11 runs: 2 to 3 s each on 4 vCPUs (Intel Xeon), summing to 32 s.", "Its runs, timed or not, include those on the perfect crystal, and the semilocal search for the defect's structures."]}}